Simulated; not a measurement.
{"formula": "BaZn4Ge3", "space_group": "P4/mmm", "property": "orbital make-up of the electronic states", "method": {"name": "r²SCAN, with Löwdin's projections of the states", "program": "our DFT code", "known_error": "In our tests on 61 crystals, our DFT code and VASP agreed within 0.05 eV on a centre and 1 point on a share nine times in ten, but another choice of orbitals often changes a share by 10 to 60% of itself, and typically moves a centre by 0.1 eV, or by 0.3 for an early metal's d and 0.7 for a metal's p."}, "notes": ["Our DFT code projects the states on free atoms' orbitals, made orthogonal by Löwdin's method, and our own script averages over energy, so counts and shares are approximate.", "A shell's centre is the mean energy of the middle 80% of its filled states, over all its element's atoms, and its marks are the means around their 10% and 90% points. Its count includes its share of the bonds, so a formally empty shell has one too.", "In our tests against measurement (in arXiv:1505.05245 and arXiv:2007.11150), r²SCAN put the d states of Zn and Cd 1.6 to 3.2 eV too high.", "Energies are from the Fermi level, and states are counted down to −17 eV. A shell may have gaps between its marks, so its centre is a mean and needn't be a level. Weight in a distant band can pull a mark far out, and the centre too.", "Densities of states are of both spins, and are converged to about 5%, except beside narrow peaks and in dips. Those at the Fermi level are averaged over about 0.1 eV, so beside a steep edge they take in its tail.", "The rest of the states lies in shells that aren't named, such as most elements' outer s, or in no orbital, as between the atoms. Most metals' empty p shells aren't projected on, so their neighbours' counts and shares take in part of that weight.", "The empty d shell of Ba is projected on for the shares, and not for the counts.", "The d shell of Ba is wide enough to take in part of the neighbours' states, so its weight at the Fermi level can be too high.", "These states are calculated without spin–orbit coupling, which would split Ba 5p."], "structure": {"cell": {"a": 4.509, "c": 7.885}, "sites": [["Ba", "1a", 0, 0, 0], ["Zn", "4i", 0, 0.5, 0.3268], ["Ge", "1b", 0, 0, 0.5], ["Ge", "2h", 0.5, 0.5, 0.1638]], "relaxed_in": "r²SCAN", "starting_structure": "a calculated one from the Alexandria database"}, "values": {"filled_shells": {"Ba 5p": {"electrons_per_atom": 6.0, "centre_eV": -13.65, "lower_mark_eV": -13.9, "upper_mark_eV": -12.3}, "Zn 3d": {"electrons_per_atom": 10.0, "centre_eV": -7.65, "lower_mark_eV": -8.0, "upper_mark_eV": -7.3}, "Ge 4s": {"electrons_per_atom": 1.7, "centre_eV": -8.78, "lower_mark_eV": -10.7, "upper_mark_eV": -3.7}, "Ge 4p": {"electrons_per_atom": 3.9, "centre_eV": -3.01, "lower_mark_eV": -7.0, "upper_mark_eV": -0.8}}, "states_at_the_fermi_level_per_eV_per_atom": 0.22, "mean_states_per_eV_per_atom_in_ranges_from_the_fermi_level": {"−1.5 to 0 eV": 0.29, "−0.3 to 0 eV": 0.27, "0 to 0.3 eV": 0.14, "0 to 1.5 eV": 0.24}, "shares_at_the_fermi_level_percent": {"Ge 4p": 62, "Ba 5d": 9, "Ge 4s": 3, "Zn 3d": 2, "the rest": 24}, "states_at_the_fermi_level_per_eV_per_atom_of_its_element": {"Ba 5d": 0.16, "Zn 3d": 0.011, "Ge 4s": 0.017, "Ge 4p": 0.36}}, "ground_state": {"method": "r²SCAN", "program": "our DFT code", "energy_above_hull_meV_per_atom": 33, "magnetic_order": "none"}, "notes_on_the_results": {"notes": ["Within 1.5 eV of the Fermi level the density of states, per eV and atom and averaged over about 0.1 eV, is highest (0.49) at the upper end of that range. Within 1.5 eV of the Fermi level it is lowest (0.11) at +0.15 eV."]}, "run_times": {"this_property": ["Our DFT code, r²SCAN single point with density of states, 2 runs (8 atoms, 320 k-points, 2,025-point k-mesh for the density of states): 13 s each on 16 vCPUs (AMD EPYC).", "Of these, the runs added for the analysis of the shells (methods run: r²SCAN) used 3.5 vCPU-minutes.", "Of these, the runs added for the analysis of the Fermi level (methods run: r²SCAN) used 3.5 vCPU-minutes.", "A calculation may also rest on runs that weren't added for it."]}}